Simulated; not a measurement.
{"formula": "Sc3Mg2Zr3", "space_group": "Immm", "property": "magnetic moments under pressure", "method": {"name": "r²SCAN, from cells of slightly less and more volume with the shape and atoms relaxed, at 0 K", "program": "dft", "known_error": "In our tests of r²SCAN on three strongly magnetic metals, the net moment's fall with pressure was within 12% of the measured one in two of them, but three times too small in YFe₂, and in 29 crystals whose d ln m/d ln V was 1 or more, another meta-GGA found no magnetic order in half, and typically differed by a factor of two in the rest."}, "notes": ["The remaining notes are on the crystal's structure and ground state.", "r²SCAN can give a metal moments that are too large, or that the real one lacks, and can choose the wrong order."], "structure": {"cell": {"a": 4.557, "b": 4.617, "c": 17.881}, "sites": [["Sc", "2a", 0, 0, 0], ["Sc", "4j", 0.5, 0, 0.1258], ["Mg", "4i", 0, 0, 0.2498], ["Zr", "2c", 0.5, 0.5, 0], ["Zr", "4j", 0.5, 0, 0.378]], "relaxed_in": "r²SCAN", "starting_structure": "a calculated one from the Alexandria database"}, "values": {"log_moment_slope_with_log_volume": 2.61, "hydrostatic_bulk_modulus_GPa": 62.1}, "ground_state": {"method": "r²SCAN", "program": "dft", "energy_above_hull_meV_per_atom": 47, "magnetic_order": "antiferromagnetic"}, "notes_on_the_results": {"notes": ["With 2% less and more volume (steps of 0.02 in ln V), and the shape and atoms relaxed, in the same magnetic order, the pressure changes by +1.28 and −1.20 GPa, which is a bulk modulus of 62.1 GPa. Each 1% of volume changes a by 0.30%, b by 0.30% and c by 0.39%.", "The integral of the spin density's size, which is 0.34 μB per atom, changes by −5.24% when squeezed and by +5.20% when stretched, so d ln m/d ln V is 2.61."]}, "run_times": {"this_property": ["r²SCAN relaxation in a fixed cell, 7 runs (16 atoms, 270 k-points, spin-polarised): from 38 s (2 steps) to 4.3 min (3 steps) on 16 vCPUs, summing to 16 min."]}}